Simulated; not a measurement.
{"subject": "Diffusion of one Cl adatom on bare InP(110)", "series": ["Adatoms on bare InP(110), in which the adatom changes", "Cl adatoms on bare faces of compounds and semiconductors, in which the substrate changes"], "substrate": "The cell has In₃₀P₃₀ and one adatom, in 12.49 × 11.77 Å at 90°, and is 24.3 Å high. The slab was cut from the bulk crystal, with 5 atomic layers and a bare, relaxed back. The lowest 2 are held. Its lattice constants are r²SCAN+rVV10's. The clean slab was relaxed in each semilocal method, also from one random shake, which found nothing lower by over 0.02 eV.", "method": {"r²SCAN+rVV10": "Plane-wave PAW in the DFT code, with a cutoff of 450 eV (the middle of a smooth one), 2 × 2 k-points shifted off Γ, Gaussian smearing of 0.01 eV extrapolated to zero, and a dipole correction. Spin is collinear, with a free moment. Each site and saddle is converged to 0.03 eV/Å on DFT's own forces, and each saddle's DFT curvature along its path is negative or nearly zero, unless a doubt says otherwise. Forces had an SCF tolerance of 1e-6 eV an atom, which is looser than the default. Each energy had the default, and the program's search for lower electronic states.", "rev-vdW-DF2": "Converged in the same way in the same cell, with a cutoff of 420 eV. Its points began at r²SCAN+rVV10's, and it had no search of its own for other sites or paths.", "PBEsol": "Converged in the same way in the same cell, with a cutoff of 420 eV. Its points began at r²SCAN+rVV10's, and it had no search of its own for other sites or paths.", "HSE06+D3(BJ)": "Single points on r²SCAN+rVV10's structures, at 420 eV, with the search for lower electronic states. D3 has its published weights, under which its coefficients can jump along a path, so the barriers are HSE06's without it. Only each route's highest saddle was repeated.", "search": "The learned potential PET-MAD-S v1.6.0, corrected to this case's 268 r²SCAN+rVV10 points, proposed the structures. From 17 unlike places it found 2 sites and traced 14 paths between sites. Exchange with the surface's atoms isn't covered. Every energy here is DFT's, but which sites a saddle joins, and the stability of each point in other directions, rest on that corrected potential. Further rounds let routes stop at minima beneath the surface that lie above the lowest site, but DFT converged no lower route.", "left_out": "The energies have no zero-point or thermal part, and no spin–orbit coupling. The cell is neutral, and the surface has no defects but those named."}, "known_errors": ["Against 87 measured barriers on flat faces, mostly of metals, r²SCAN+rVV10's median error is 26% (0.08 eV), more often too high than too low, which misses our mark of 20%. Between cases that share an adatom or a substrate and differ by over 0.1 eV, it has the right order in 169 of 186 pairs, with a mean error of 47% of the mean difference. The measurements have errors too, and those of different laboratories sometimes differ severalfold. Only 9 of them aren't on metals (Ge(001), Si(001), TiO2(110), graphene), and there the median error is 31% (0.09 eV), or 26% in PBEsol.", "Against 26 measured adsorption energies of metal atoms, nearly all on metals, r²SCAN+rVV10's median error is 26% (0.53 eV; always guessing the measured median gives 15%), and it binds too strongly in 21. That misses our mark of 10%.", "A harder search from other starts, begun on another potential, was made for 19 random cases of this sort (4 slower ones, on the less symmetric faces above all, had not ended, and may do worse). It changed 1 of 18 barriers by over 0.03 eV (+0.12 eV), and 3 more had a value in only one of the searches. Rearranged structures are only met by chance, and it met one over 0.1 eV below the usual search's lowest in 4 of those cases. In one its lowest site was 0.1 eV (3%) lower.", "Thicker or wider slabs of this sort weren't tried with an adatom."], "meanings": "An adsorption energy is from the clean slab and the free atom, and is negative where the atom binds. A barrier for hopping is the highest saddle on the lowest route that was found from the adatom's lowest site to a copy of it, less that site's energy. A structure counts as rearranged, and not as a site, if an atom of the slab has left its place, or if the adatom lies over 2 Å below where it would touch the slab from above (by covalent radii).", "doubts": ["Some of these results are doubtful; see the notes after them."], "energies_eV": {"barrier for hopping, in the easiest direction": {"r²SCAN+rVV10": 0.35, "rev-vdW-DF2": 0.237, "PBEsol": 0.283, "HSE06": 0.474}, "barrier for hopping, in any other direction": {"r²SCAN+rVV10": 0.993, "rev-vdW-DF2": 0.825, "PBEsol": 0.712, "HSE06": 0.922}, "adsorption energy": {"r²SCAN+rVV10": -2.532, "rev-vdW-DF2": -2.435, "PBEsol": -2.49, "HSE06+D3(BJ)": -2.46}}, "agreement_between_methods": ["The barrier for hopping spans 0.237 eV among these 4 methods, or 71% of their mean size.", "The adsorption energy spans 0.097 eV among these 4 methods, or 4% of their mean size.", "They agree on the sign of each energy that more than one of them gives."], "rates_per_second": {"about": "At 25, 100, 250 and 400 °C, for crossing one copy of that saddle from the site that its barrier counts from, by transition-state theory with no tunnelling or recrossing. Every method takes r²SCAN+rVV10's prefactors, which treat the adatom alone, on a held slab, as a quantum harmonic oscillator. The prefactors haven't been checked against measurements, and an error of 0.1 eV in a barrier changes a rate 49-fold at 25 °C and 5.6-fold at 400 °C.", "hopping, in the easiest direction": {"prefactor": "1.9e12, 1.9e12, 1.9e12, 1.9e12 (from vibrations of 1.7, 1.9 and 8.7 THz at the site, and 3.1 and 4.9 THz across the saddle)", "r²SCAN+rVV10": "2.3e6, 3.5e7, 7.9e8, 4.4e9", "rev-vdW-DF2": "1.9e8, 1.2e9, 9.7e9, 3.1e10", "PBEsol": "3.2e7, 2.8e8, 3.5e9, 1.4e10", "HSE06": "1.9e4, 7.5e5, 5.1e7, 5.2e8", "fastest_over_slowest": "1.0e4, 1.6e3, 1.9e2, 59"}, "hopping, in any other direction": {"prefactor": "5.6e12, 5.5e12, 5.4e12, 5.4e12 (from vibrations of 1.7, 1.9 and 8.7 THz at the site, and 1.0 and 5.5 THz across the saddle)", "r²SCAN+rVV10": "9.3e-5, 2.1e-1, 1.5e3, 2.0e5", "rev-vdW-DF2": "6.4e-2, 4.0e1, 6.1e4, 3.6e6", "PBEsol": "5.2e0, 1.3e3, 7.5e5, 2.5e7", "HSE06": "1.5e-3, 2.0e0, 7.1e3, 6.8e5", "fastest_over_slowest": "5.6e4, 6.2e3, 5.1e2, 1.3e2"}}, "routes_in_r²SCAN+rVV10": {"barrier for hopping, in the easiest direction": "The route runs along the [1-10] chains. On the corrected potential the route has 4 moves, of 0.6, 3.3, 0.6 and 0.0 Å, and advances by (4.2, 0.0) Å. A move of under 0.3 Å is the surface's own rearrangement, such as a dimer's flip.", "barrier for hopping, in any other direction": "The route runs across the [1-10] chains. On the corrected potential the route has 3 moves, of 0.0, 0.6 and 5.6 Å, and advances by (0.0, -5.9) Å. A move of under 0.3 Å is the surface's own rearrangement, such as a dimer's flip."}, "sites_and_saddles_in_r²SCAN+rVV10": {"lowest site": {"nearest_neighbours_A": "1 In at 2.38", "height_over_the_clean_slab's_outermost_atom_A": 1.63, "most_displaced_atom_of_the_slab": "In, by 0.62 Å", "adatom's_Bader_charge_e": -0.64, "adatom's_Hirshfeld_moment_muB": 0.0, "cell's_moment_muB": 1.0, "highest_filled_and_lowest_empty_level_at_the_sampled_k_points_from_the_vacuum_eV": {"r²SCAN+rVV10": [-5.99, -5.26], "HSE06+D3(BJ)": [-6.19, -5.02]}, "atoms_around_the_adatom_A": "Cl 0.00 0.00 0.00; In 0.29 1.45 -1.86; P -2.05 -2.82 -1.60; P 2.15 -2.81 -1.61; P 0.05 -0.04 -3.93; P -1.99 2.73 -2.05; P 2.16 3.11 -1.59"}, "saddle of the hop in the easiest direction": {"energy_over_the_lowest_site_eV": 0.35, "nearest_neighbours_A": "2 In at 2.82", "height_over_the_clean_slab's_outermost_atom_A": 0.84, "most_displaced_atom_of_the_slab": "P, by 0.44 Å", "adatom's_Bader_charge_e": -0.67, "adatom's_Hirshfeld_moment_muB": 0.08, "cell's_moment_muB": 1.0, "highest_filled_and_lowest_empty_level_at_the_sampled_k_points_from_the_vacuum_eV": {"r²SCAN+rVV10": [-5.76, -5.2], "HSE06+D3(BJ)": [-5.97, -5.0]}, "adatom's_rough_share_of_the_motion_along_the_path": 0.74, "atoms_around_the_adatom_A": "Cl 0.00 0.00 0.00; In -1.86 1.69 -1.27; In 1.86 1.69 -1.27; P 0.00 -3.12 -1.17; P 0.00 3.32 -0.87; In 0.00 -1.50 -3.18; P -2.07 -0.05 -3.14; P 2.07 -0.05 -3.14"}, "saddle of the hop in another direction": {"energy_over_the_lowest_site_eV": 0.993, "nearest_neighbours_A": "1 P at 2.38, 1 In at 3.16", "height_over_the_clean_slab's_outermost_atom_A": 2.11, "most_displaced_atom_of_the_slab": "P, by 0.17 Å", "adatom's_Bader_charge_e": -0.5, "adatom's_Hirshfeld_moment_muB": 0.29, "cell's_moment_muB": 1.0, "highest_filled_and_lowest_empty_level_at_the_sampled_k_points_from_the_vacuum_eV": {"r²SCAN+rVV10": [-5.38, -4.55], "HSE06+D3(BJ)": [-5.56, -4.33]}, "adatom's_rough_share_of_the_motion_along_the_path": 0.75, "atoms_around_the_adatom_A": "Cl 0.00 0.00 0.00; P -0.86 0.16 -2.21; In 1.30 -1.00 -2.70; P 3.31 0.32 -2.08; In -3.04 -0.97 -2.77; In -0.92 1.61 -4.37"}}, "clean_surface": {"band_edges_on_a_Γ_centred_2x2_mesh_from_the_vacuum_eV": {"r²SCAN+rVV10": [-5.41, -4.07], "HSE06+D3(BJ)": [-5.6, -3.91]}, "the_same_at_the_k_points_of_the_adatom's_runs,_which_can_miss_the_edges": {"r²SCAN+rVV10": [-5.66, -3.79], "HSE06+D3(BJ)": [-5.86, -3.61]}}, "free_atom": {"moment_muB": {"r²SCAN+rVV10": 1.0, "rev-vdW-DF2": 1.0, "PBEsol": 1.0, "HSE06+D3(BJ)": 1.0}}, "notes_on_the_results": {"doubts": ["The search in r²SCAN+rVV10 ended with a site or path that DFT hadn't converged and that might change a barrier."]}, "run_times": ["r²SCAN+rVV10 relaxation of a clean slab (60 atoms): 77 s on 16 vCPUs (AMD EPYC).", "search for sites and paths on the learned potential PET-MAD-S v1.6.0 (61 atoms): 187 s on 8 vCPUs (Intel Xeon).", "r²SCAN+rVV10 single points that steer the search in the DFT code, 22 runs (61 atoms): 37 to 297 s each on 16 vCPUs (AMD EPYC, AMD EPYC 9755, Intel Xeon).", "search for sites and paths on the learned potential PET-MAD-S v1.6.0, corrected to the DFT points so far, 18 runs (61 atoms): 222 to 1,559 s each on 8 vCPUs (AMD EPYC, Intel Xeon).", "r²SCAN+rVV10 points that settle a minimum, and its search for lower states, in the DFT code, 4 runs (61 atoms): 232 to 596 s each on 16 vCPUs (AMD EPYC, Intel Xeon).", "r²SCAN+rVV10 points that settle a saddle, and its search for lower states, in the DFT code, 20 runs (61 atoms): 156 to 1,641 s each on 16 vCPUs (AMD EPYC, Intel Xeon).", "search for sites and paths on the learned potential PET-MAD-S v1.6.0, corrected to the DFT points so far, 3 runs (61 atoms): 708 to 1,076 s each on 16 vCPUs (AMD EPYC).", "r²SCAN+rVV10 single point of a clean slab, with the search for lower states, in the DFT code (60 atoms): 274 s on 16 vCPUs (Intel Xeon).", "r²SCAN+rVV10 states of a free atom in the DFT code (1 atoms): 175 s on 8 vCPUs (AMD EPYC).", "r²SCAN+rVV10 single point of a clean slab, for its band edges, in the DFT code (60 atoms): 9 s on one H200.", "r²SCAN+rVV10 single points for the adatom's vibrations in the DFT code, 2 runs (61 atoms): 277 to 302 s each on 16 vCPUs (AMD EPYC 9755).", "rev-vdW-DF2 relaxation of a clean slab, 2 runs (60 atoms): 17 to 62 s each on 16 vCPUs (AMD EPYC).", "rev-vdW-DF2 single point of a clean slab, with the search for lower states, in the DFT code (60 atoms): 73 s on 16 vCPUs (AMD EPYC).", "rev-vdW-DF2 states of a free atom in the DFT code (1 atoms): 169 s on 8 vCPUs (AMD EPYC 9755).", "rev-vdW-DF2 points that settle a minimum, and its search for lower states, in the DFT code (61 atoms): 156 s on 16 vCPUs (AMD EPYC).", "rev-vdW-DF2 points that settle a saddle, and its search for lower states, in the DFT code (61 atoms): 247 s on 16 vCPUs (Intel Xeon).", "PBEsol relaxation of a clean slab, 2 runs (60 atoms): 11 to 44 s each on 16 vCPUs (AMD EPYC).", "PBEsol single point of a clean slab, with the search for lower states, in the DFT code (60 atoms): 38 s on 16 vCPUs (AMD EPYC).", "PBEsol states of a free atom in the DFT code (1 atoms): 29 s on 8 vCPUs (AMD EPYC).", "PBEsol points that settle a minimum, and its search for lower states, in the DFT code (61 atoms): 306 s on 16 vCPUs (Intel Xeon).", "PBEsol points that settle a saddle, and its search for lower states, in the DFT code (61 atoms): 244 s on 16 vCPUs (Intel Xeon).", "HSE06+D3(BJ) single point of a clean slab, with the search for lower states, in the DFT code (60 atoms): 29 s on one H200.", "HSE06+D3(BJ) states of a free atom in the DFT code (1 atoms): 88 s on 8 vCPUs (AMD EPYC 9755).", "HSE06+D3(BJ) single point of a clean slab, for its band edges, in the DFT code (60 atoms): 9 s on one H200.", "HSE06+D3(BJ) single points, with the search for lower states, in the DFT code, 2 runs (61 atoms): 51 to 65 s each on one H100.", "r²SCAN+rVV10 single points that steer the search in the DFT code, 7 runs (61 atoms): 9 to 14 s each on one H100.", "r²SCAN+rVV10 points that settle a saddle, and its search for lower states, in the DFT code, 13 runs (61 atoms): 27 to 102 s each on one H100.", "r²SCAN+rVV10 single points for the adatom's vibrations in the DFT code, 2 runs (61 atoms): 22 to 24 s each on one H100.", "rev-vdW-DF2 points that settle a saddle, and its search for lower states, in the DFT code, 2 runs (61 atoms): 32 to 57 s each on one H100.", "PBEsol points that settle a saddle, and its search for lower states, in the DFT code, 2 runs (61 atoms): 31 to 44 s each on one H100."]}